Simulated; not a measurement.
{"material": "amorphous SiO₂/largely crystalline HfO₂ with an oxide layer of 75% In and 25% Mg", "family": "dipole layers between amorphous silica and largely crystalline hafnia", "design": {"dopant": "Mg", "codopant": "In", "share": 75}, "added_cations_1e14_per_cm2": {"In": 5.44, "Mg": 1.81}, "method": "Learned potentials made this structure. NEP89 quenched the two films, and PET-MAD relaxed them, and then, with every mass set to 25 u, melted the middle of the stack at 5000 K, held it at 3200 K for 4.5 ps, cooled it to 1400 K in 9 ps and then to 100 K, and relaxed it. r²SCAN at 500 eV (PAW, Γ point, dipole correction) then relaxed it for up to 12 steps, towards 0.12 eV/Å. Atoms tagged 0 stayed where the potentials put them, and those tagged 2 moved as one body. The undoped stacks' and crystalline oxides' values were calculated beforehand in the DFT code, with the same PAW files. A threshold shift is the vacuum step of a blank, which is the same stack with a layer of HfO₂, less this stack's.", "check_against_measurements": "This method missed its check: for six elements, differences between mean shifts were 0.32 V off, where 0.25 was allowed and predicting no change gives 0.44. That supports a large change's direction, and not its size. The other quantities are unchecked. No measured shift was compared for In.", "limits": "There is no silicon channel, gate metal or fixed charge, and the layer was put at the interface by hand. The potentials have no explicit long-range electrostatics. PET-MAD's energies favour large dipoles more than r²SCAN's do, so it probably exaggerates differences between layers. The slab's free faces can set its gap. The melt's height is fixed by an assumed volume for each oxide, which the added thickness mostly repeats.", "note": "This is one small glass. Its step scatters from glass to glass by 0.6 to 1.2 V, depending on the layer, so only the mean of many is a prediction. A state's shares are as the DFT code divides it among the atoms, and another division would give other shares.", "zero_of_the_shifts": "The blank only adds HfO₂ to HfO₂, which should shift nothing, yet its vacuum step lies 0.26 ± 0.05 V from that of the stack with no layer, for an unknown cause. So the zero of these shifts is unsure by about that much, and those from the blank were mostly more negative than the measured ones.", "threshold_shift_of_all_cells_V": {"mean": -0.276, "standard_error": 0.065, "cells": 128, "mean_from_the_stack_with_no_layer": -0.012}, "r2SCAN": {"vacuum_step_hafnia_less_silica_eV": -1.077, "slab_gap_eV": 2.925, "highest_filled_state_shares": {"O": 0.95, "Si": 0.0, "Hf": 0.04, "In": 0.0, "Mg": 0.0}, "lowest_empty_state_shares": {"O": 0.56, "Si": 0.04, "Hf": 0.07, "In": 0.33, "Mg": 0.01}, "threshold_shift_V": -0.846, "largest_force_left_eV_per_angstrom": 0.092, "dopants": {"In": {"effective_coordination_number": 4.73, "oxygen_bond_angstrom": 2.124, "share_of_its_oxygens_on_Si": 0.5, "share_of_its_oxygens_on_Hf": 0.58}, "Mg": {"effective_coordination_number": 4.56, "oxygen_bond_angstrom": 2.079, "share_of_its_oxygens_on_Si": 0.3, "share_of_its_oxygens_on_Hf": 0.8}}, "Si_O_Si_bridges": 40, "oxygens_on_one_Si": 16, "O_O_bonds": 0}, "structure_from_the_learned_potentials": {"cell_angstrom": [10.5, 10.5, 29.0], "elements": "O O O O O Si O Si O O O O Si O Si O Si O Si O O O O Si O Si Si Si O Si O O O Si O Si Si O Si Si O O Si O O Si O Si O O O O O O O Si Si O O O O Si O O O O O O Si O O Si O O O O Hf O Hf Hf Hf Hf O O O O O O O Hf O O O O O O Hf O Hf Hf O O O O O O Hf O O O O Hf O Hf O O O Hf O Hf O O O O Hf O O O O O Hf Hf Hf O O Hf Hf O O Hf O Hf Hf Hf In O O O O In In In Mg O O In Mg O O O O O In", "tags": "1110100010101001100111111110100100011111110100100011001110100000010000101121112222212122212111212212111121221121212122222211221222121111121121121111111111111111111", "positions_angstrom": [[5.433, 1.034, 10.725], [2.744, 7.319, 9.635], [8.638, 3.774, 14.161], [7.817, 4.798, 8.108], [1.624, 5.26, 10.924], [1.522, 1.25, 6.358], [5.402, 3.393, 7.851], [4.64, 0.647, 6.489], [7.706, 2.335, 10.792], [2.52, 8.545, 5.537], [3.949, 4.819, 9.843], [1.077, 5.396, 6.838], [5.774, 0.137, 9.369], [9.558, 6.74, 8.069], [8.636, 4.002, 6.952], [9.726, 0.916, 9.566], [3.001, 5.989, 10.535], [3.071, 0.876, 6.243], [10.462, 2.067, 8.711], [1.717, 8.234, 12.028], [1.467, 9.215, 14.613], [7.644, 6.521, 10.176], [3.999, 9.608, 12.133], [6.662, 6.656, 17.319], [10.389, 3.88, 12.233], [1.829, 0.205, 14.097], [2.346, 9.599, 11.59], [1.106, 8.886, 6.255], [6.675, 7.407, 12.44], [4.436, 5.568, 5.856], [0.708, 10.421, 5.795], [0.689, 2.972, 9.86], [4.964, 9.688, 5.855], [10.241, 6.297, 6.65], [1.336, 2.779, 5.752], [6.672, 1.414, 11.732], [9.677, 4.799, 13.369], [7.344, 0.359, 8.98], [4.354, 9.639, 13.752], [8.268, 0.887, 10.189], [2.178, 6.821, 15.611], [9.661, 5.042, 9.991], [2.011, 4.146, 6.384], [8.844, 6.007, 12.651], [1.316, 8.785, 7.881], [4.153, 4.334, 8.336], [4.071, 8.121, 14.217], [5.995, 3.208, 6.327], [0.04, 7.7, 5.872], [4.352, 5.691, 7.477], [7.352, 7.492, 16.071], [1.073, 1.35, 14.928], [7.597, 3.036, 6.221], [9.241, 5.176, 5.983], [2.574, 9.887, 9.982], [0.361, 4.278, 10.73], [7.478, 6.098, 11.771], [9.753, 3.099, 7.693], [3.861, 6.473, 11.823], [5.626, 4.54, 5.462], [3.855, 8.33, 7.776], [4.02, 8.399, 6.146], [4.667, 7.1, 5.41], [5.421, 1.825, 5.723], [1.115, 1.322, 7.902], [5.535, 9.082, 9.64], [2.792, 3.655, 7.737], [5.012, 0.698, 8.073], [2.661, 8.774, 8.799], [3.067, 4.83, 5.342], [5.374, 0.169, 17.01], [8.626, 5.834, 9.038], [5.52, 5.444, 14.848], [8.775, 3.171, 19.268], [2.274, 2.061, 23.656], [2.306, 6.118, 20.122], [4.005, 6.756, 19.165], [6.139, 3.13, 19.605], [7.524, 8.458, 23.229], [2.272, 5.872, 22.134], [0.523, 8.46, 23.232], [0.524, 3.208, 23.231], [7.524, 6.985, 21.841], [9.312, 0.669, 20.107], [0.523, 9.71, 21.647], [2.628, 10.273, 17.113], [0.524, 1.737, 21.842], [5.774, 7.313, 23.655], [0.524, 4.46, 21.649], [4.709, 4.528, 16.513], [9.271, 9.752, 23.603], [0.838, 4.858, 18.298], [2.179, 3.072, 20.196], [6.926, 5.051, 17.474], [9.272, 2.061, 23.655], [0.075, 9.776, 17.243], [4.024, 8.458, 23.233], [7.522, 1.736, 21.841], [4.022, 0.008, 18.551], [5.773, 5.872, 22.133], [2.821, 4.041, 16.103], [0.616, 1.773, 18.426], [7.417, 7.361, 18.582], [4.891, 8.623, 19.152], [2.273, 7.312, 23.658], [7.714, 10.002, 18.362], [5.772, 0.623, 22.131], [9.273, 7.311, 23.657], [5.837, 0.414, 19.979], [2.35, 0.162, 19.908], [4.021, 4.458, 21.65], [0.542, 6.724, 19.246], [7.523, 9.709, 21.646], [1.605, 8.559, 16.599], [4.021, 9.708, 21.648], [3.756, 2.038, 18.173], [2.271, 9.753, 23.606], [2.272, 0.623, 22.132], [0.524, 6.986, 21.842], [9.273, 0.624, 22.13], [5.773, 2.062, 23.656], [5.772, 4.504, 23.608], [5.744, 5.939, 20.056], [9.365, 5.685, 19.991], [7.523, 3.208, 23.232], [4.023, 1.736, 21.843], [5.03, 6.691, 17.206], [4.023, 6.985, 21.845], [7.521, 4.459, 21.648], [2.27, 4.503, 23.608], [7.456, 4.653, 19.489], [9.273, 5.872, 22.133], [6.783, 9.077, 19.734], [8.056, 0.968, 15.644], [5.907, 9.822, 14.147], [0.432, 10.367, 19.307], [4.052, 3.28, 19.753], [9.273, 4.502, 23.605], [2.345, 7.753, 18.314], [6.142, 0.956, 15.452], [5.774, 9.754, 23.605], [0.328, 3.429, 19.579], [1.046, 5.263, 16.225], [4.023, 3.208, 23.233], [5.101, 7.951, 11.168], [5.648, 2.929, 15.653], [6.266, 1.896, 13.208], [3.989, 4.778, 18.445], [10.088, 8.457, 19.413], [6.026, 7.429, 14.459], [1.979, 2.071, 16.852], [9.574, 2.164, 15.277], [2.204, 7.4, 13.71], [6.611, 4.784, 11.998], [0.254, 3.392, 16.268], [8.935, 8.543, 17.464], [7.563, 1.576, 19.509], [0.019, 7.021, 17.137], [7.756, 0.115, 11.578], [0.24, 5.462, 14.364], [3.483, 0.357, 14.381], [1.705, 0.335, 12.464], [6.511, 3.897, 13.832]]}, "structure_after_r2SCAN": {"cell_angstrom": [10.5, 10.5, 29.0], "elements": "O O O O O Si O Si O O O O Si O Si O Si O Si O O O O Si O Si Si Si O Si O O O Si O Si Si O Si Si O O Si O O Si O Si O O O O O O O Si Si O O O O Si O O O O O O Si O O Si O O O O Hf O Hf Hf Hf Hf O O O O O O O Hf O O O O O O Hf O Hf Hf O O O O O O Hf O O O O Hf O Hf O O O Hf O Hf O O O O Hf O O O O O Hf Hf Hf O O Hf Hf O O Hf O Hf Hf Hf In O O O O In In In Mg O O In Mg O O O O O In", "tags": "1110100010101001100111111110100100011111110100100011001110100000010000101121112222212122212111212212111121221121212122222211221222121111121121121111111111111111111", "positions_angstrom": [[5.455, 1.106, 10.7], [2.8, 7.353, 9.678], [8.669, 4.096, 14.184], [7.817, 4.798, 8.108], [1.581, 5.274, 10.822], [1.522, 1.25, 6.358], [5.402, 3.393, 7.851], [4.64, 0.647, 6.489], [7.714, 2.402, 10.618], [2.52, 8.545, 5.537], [3.953, 4.84, 9.846], [1.077, 5.396, 6.838], [5.748, 0.134, 9.384], [9.558, 6.74, 8.069], [8.636, 4.002, 6.952], [9.72, 0.884, 9.51], [2.98, 5.98, 10.544], [3.071, 0.876, 6.243], [10.462, 2.067, 8.711], [1.707, 8.396, 11.957], [1.543, 9.464, 14.497], [7.682, 6.646, 10.097], [3.967, 9.771, 12.04], [6.774, 6.973, 17.198], [10.384, 4.011, 12.27], [1.858, 0.457, 13.959], [2.322, 9.761, 11.508], [1.106, 8.886, 6.255], [6.649, 7.572, 12.341], [4.436, 5.568, 5.856], [0.708, 10.421, 5.795], [0.645, 2.946, 9.906], [4.964, 9.688, 5.855], [10.241, 6.297, 6.65], [1.336, 2.779, 5.752], [6.705, 1.568, 11.658], [9.712, 5.056, 13.331], [7.33, 0.264, 9.001], [4.378, 9.88, 13.639], [8.269, 0.9, 10.143], [2.294, 7.081, 15.547], [9.612, 5.016, 9.999], [2.011, 4.146, 6.384], [8.872, 6.226, 12.564], [1.316, 8.785, 7.881], [4.153, 4.334, 8.336], [4.127, 8.352, 14.103], [5.995, 3.208, 6.327], [0.04, 7.7, 5.872], [4.352, 5.691, 7.477], [7.486, 7.786, 15.944], [1.114, 1.614, 14.775], [7.597, 3.036, 6.221], [9.241, 5.176, 5.983], [2.555, 9.961, 9.896], [0.323, 4.282, 10.732], [7.498, 6.291, 11.693], [9.753, 3.099, 7.693], [3.738, 6.461, 11.901], [5.626, 4.54, 5.462], [3.855, 8.33, 7.776], [4.02, 8.399, 6.146], [4.667, 7.1, 5.41], [5.421, 1.825, 5.723], [1.115, 1.322, 7.902], [5.427, 9.104, 9.689], [2.792, 3.655, 7.737], [5.012, 0.698, 8.073], [2.661, 8.774, 8.799], [3.067, 4.83, 5.342], [5.442, 0.446, 16.854], [8.626, 5.834, 9.038], [5.603, 5.736, 14.752], [8.89, 3.524, 19.144], [2.382, 2.428, 23.513], [2.412, 6.468, 19.982], [4.11, 7.105, 19.04], [6.248, 3.48, 19.492], [7.632, 8.825, 23.086], [2.38, 6.239, 21.991], [0.631, 8.826, 23.089], [0.632, 3.575, 23.088], [7.632, 7.352, 21.698], [9.425, 1.033, 19.962], [0.631, 10.077, 21.504], [2.715, 10.615, 16.975], [0.632, 2.104, 21.699], [5.882, 7.68, 23.512], [0.632, 4.827, 21.506], [4.793, 4.827, 16.403], [9.379, 10.119, 23.46], [0.941, 5.186, 18.188], [2.293, 3.395, 20.099], [7.028, 5.369, 17.35], [9.38, 2.428, 23.512], [0.174, 10.106, 17.093], [4.132, 8.825, 23.09], [7.63, 2.102, 21.698], [4.118, 0.322, 18.434], [5.88, 6.239, 21.99], [2.913, 4.312, 15.988], [0.731, 2.104, 18.292], [7.526, 7.684, 18.456], [5.008, 8.965, 19.013], [2.381, 7.678, 23.515], [7.826, 10.33, 18.229], [5.88, 0.99, 21.988], [9.381, 7.678, 23.514], [5.941, 0.755, 19.828], [2.448, 0.495, 19.767], [4.129, 4.825, 21.507], [0.641, 7.064, 19.125], [7.631, 10.076, 21.503], [1.698, 8.872, 16.485], [4.129, 10.075, 21.505], [3.893, 2.369, 18.063], [2.379, 10.12, 23.463], [2.38, 0.99, 21.989], [0.631, 7.353, 21.7], [9.381, 0.99, 21.987], [5.881, 2.429, 23.513], [5.88, 4.871, 23.465], [5.852, 6.296, 19.914], [9.456, 6.058, 19.855], [7.631, 3.574, 23.089], [4.131, 2.103, 21.7], [5.146, 7.032, 17.065], [4.131, 7.352, 21.702], [7.629, 4.826, 21.506], [2.378, 4.87, 23.466], [7.577, 5.003, 19.365], [9.381, 6.239, 21.99], [6.895, 9.418, 19.6], [8.137, 1.207, 15.509], [5.936, 10.078, 14.013], [0.529, 10.7, 19.171], [4.16, 3.629, 19.63], [9.38, 4.868, 23.462], [2.46, 8.127, 18.199], [6.224, 1.228, 15.31], [5.882, 10.12, 23.462], [0.454, 3.736, 19.459], [1.128, 5.549, 16.124], [4.131, 3.574, 23.09], [4.929, 7.97, 11.204], [5.716, 3.199, 15.554], [6.319, 2.137, 13.105], [4.085, 5.129, 18.318], [10.184, 8.798, 19.263], [6.102, 7.726, 14.395], [2.094, 2.346, 16.712], [9.654, 2.43, 15.203], [2.253, 7.554, 13.617], [6.657, 4.953, 11.894], [0.354, 3.676, 16.144], [9.026, 8.88, 17.309], [7.667, 1.928, 19.368], [0.122, 7.346, 17.015], [7.797, 0.27, 11.605], [0.32, 5.766, 14.246], [3.514, 0.624, 14.217], [1.692, 0.531, 12.327], [6.561, 4.146, 13.754]]}, "run_times": ["melt and quench of 2 cells with the learned potential PET-MAD, 64 runs (163 atoms): 2,043 to 5,865 s each on 4 vCPUs (AMD EPYC, Intel Xeon).", "r²SCAN relaxation, 128 runs (163 atoms): 87 to 713 s each on 16 vCPUs (AMD EPYC, Intel Xeon).", "HSE06 single point, 4 runs (163 atoms): 634 to 851 s each on 16 vCPUs (AMD EPYC, Intel Xeon)."]}